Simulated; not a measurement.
{"formula": "AgTi3Se6", "space_group": "R-3", "property": "optical response and colour of a metal", "method": {"name": "r²SCAN", "program": "dft", "known_error": "In our tests on 21 metals, its reflectance near 633 nm missed the measured one by 4 percentage points in the median, but by 19 to 28 in copper, TiN and AuAl₂, and in an earlier test by 38 in VN."}, "notes": ["The spectrum is that of independent particles, without local fields or spin–orbit coupling. The free electrons' damping isn't calculated, but taken as 0.1 eV. The transitions between bands are smeared by 0.1 eV, and their lifetimes, which would smooth peaks and dips, are left out.", "A reflectance is a flat surface's at normal incidence, and the colour is that of its mirror reflection in daylight. They and ε are means over polarisations. The film is free-standing and has that mean ε, and the sunlight is AM1.5G. The sphere is far smaller than the wavelength, and a value for a range is a mean over photon energy. The dip is the lowest clear local minimum from 390 to 750 nm, and its place is only rough.", "The lowest plasmon is taken as the first energy at which ε₁ rises through zero with an ε₂ under 2, or under 5 if that zero is sharp. The strongest peak of energy loss can lie far higher."], "caution": "The crystal's structure or ground state is in some doubt; see the notes after the results.", "structure": {"cell": {"a": 6.228, "c": 19.935}, "sites": [["Ag", "3a", 0, 0, 0], ["Ti", "3b", 0, 0, 0.5], ["Ti", "6c", 0, 0, 0.1654], ["Se", "18f", 0.001, 0.3406, 0.9095]], "relaxed_in": "r²SCAN", "starting_structure": "a calculated one from the Open Quantum Materials Database"}, "values": {"unscreened_plasma_energy_of_free_electrons_eV": 2.23, "least_unscreened_plasma_energy_over_polarisations_eV": 0.97, "polarisation_of_plasmon_and_onset": "across c", "lowest_plasmon_eV": 6.51, "interband_onset_eV": null, "reflectance_percent": {"450 nm": 29, "550 nm": 28, "633 nm": 36, "650 nm": 36}, "permittivity_at_633_nm": {"ε1": 4.1, "ε2": 8.6}, "dip_in_reflectance": {"wavelength_nm": 520, "reflectance_percent": 27}, "interband_ε2": {"0.5 eV": 9.6, "0.75 eV": 9.5, "1 eV": 11, "1.25 eV": 14, "1.5 eV": 11, "2 eV": 8.2, "3 eV": 8.1, "5 eV": 7.0}, "colour_CIELAB": {"L*": 61, "a*": 8, "b*": 0, "C*": 8}, "sunlight_absorbed_by_an_opaque_piece_percent": 63, "daylight_through_a_10_nm_film_percent": 53, "width_of_hyperbolic_range_eV": 0.0, "absorption_of_a_small_sphere_in_water_um2_per_um3": {"400 to 700 nm": 13, "700 to 1350 nm": 6.7}, "mean_interband_ε2_from_800_to_2500_nm": 12}, "ground_state": {"method": "r²SCAN", "program": "dft", "energy_above_hull_meV_per_atom": 21, "magnetic_order": "none", "kind_of_order_is_decided_in_this_method": false}, "notes_on_the_results": {"notes": ["The free electrons' plasma energy is 2.23 eV (2.6 across c and 1.0 along c). The plasmon is given for light polarised across c, where the crystal conducts best. That polarisation's ε₁ first rises through zero at 0.65 eV, but with an ε₂ of 18 that is too damped to count as a plasmon. The lowest zero that is sharp, or has little loss, is the plasmon at 6.51 eV. By axis, the lowest plasmons are: 6.51 eV (a zero at 0.65 eV is too damped) across c and none under 8 eV (a zero at 0.36 eV is too damped) along c.", "Up to 8 eV, the mean ε₂ of the transitions between bands has local peaks of 14 at 1.2 eV, 11 at 3.8 eV and 4.5 at 7.4 eV. For light polarised across c, the ε₂ of the transitions between bands is already over 1 at 0.3 eV, the lowest energy that is looked at, so no onset is given. A clear window, in which it stays under 1 just above the plasmon, is looked for only where the plasmon lies under 5 eV.", "At 633 nm, depending on the polarisation, it reflects 38% across c and 31% along c, a contrast of 6 points by the unrounded values.", "Between 0.5 and 5 eV, a small sphere of it in water absorbs with its most prominent peak at 2.14 eV, where its cross-section for each volume is 16 μm² per μm³ and ε is 2.3 + 7.3i for the polarisation that absorbs most. By 5 eV that cross-section has risen further, to 67. The sphere's plasmon needs ε₁ near −3.5 and a small ε₂.", "From 5.21 eV to 6.51 eV, ε₁ is negative for one polarisation and positive for another, and that is the widest of several such stretches. But to count as hyperbolic it has to be larger in size than ε₂ in both, and no such range is 0.05 eV wide. Within that stretch it comes nearest at 6.12 eV, where ε is −0.78 + 3.6i across c and 1.1 + 5.5i along c.", "The remaining notes are on the crystal's structure and ground state.", "The magnetic order is undecided, since the lowest states are too close to rank with confidence."]}, "run_times": {"this_property": ["r²SCAN single point with independent-particle optics (10 atoms, 320 k-points, 156 bands, k·p interpolation between the k-points): 1.8 min on 4 vCPUs (AMD EPYC)."]}}